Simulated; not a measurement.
{"formula": "SrCaMnTiO6", "space_group": "P4mm", "property": "magnetic ground state among collinear orders", "method": {"name": "r²SCAN+U (U = 1.7 eV on Mn and 1.4 eV on Ti)", "program": "dft", "known_error": "On oxides and halides with a U in our tests, it told rightly whether a magnet has a net moment or is an antiferromagnet in 158 of 184, missed measured ordered moments by 0.3 μB on average, and gave an order to 10 of 11 that really have none. Its competing phases and elements may have used any of our builds. Put on one zero, their energies agreed within 0.13 meV per atom in nine of ten, but about one magnetic run in fifty ended in another state."}, "notes": ["The moments are spins alone, and a site's is that within a sphere whose radius is about 0.4 of its atom's shortest bond.", "In our tests on oxides, the gap in r²SCAN with a U missed measured ones by 0.5 eV on average, and was about as often too wide as too narrow."], "caution": "Some of these results are doubtful; see the notes after them.", "values": {"magnetic_order": "antiferromagnetic", "kind_of_order_is_decided_in_this_method": true, "net_moment_μB_per_formula_unit": 0.0, "site_moments_μB": {"Mn": [2.5, -2.5]}, "list_of_orders": [{"order": "spins opposed in all of the Mn–Mn pairs at 3.83 Å and half at 7.67 Å", "energy_meV_per_magnetic_atom": -31}, {"order": "the ground state's order (spins opposed in all of the Mn–Mn pairs at 3.83 Å and all at 7.67 Å)", "energy_meV_per_magnetic_atom": -31}, {"order": "spins opposed in all of the Mn–Mn pairs at 3.83 Å and none at 7.67 Å", "energy_meV_per_magnetic_atom": -30}, {"order": "spins opposed in 3/4 of the Mn–Mn pairs at 3.83 Å and all at 7.67 Å", "energy_meV_per_magnetic_atom": -26}, {"order": "parallel spins", "energy_meV_per_magnetic_atom": 0}]}, "structure": {"cell": {"a": 3.828, "c": 7.648}, "sites": [["Sr", "1a", 0, 0, 0], ["Ca", "1a", 0, 0, 0.4844], ["Mn", "1b", 0.5, 0.5, 0.2483], ["Ti", "1b", 0.5, 0.5, 0.7403], ["O", "1b", 0.5, 0.5, 0.0047], ["O", "1b", 0.5, 0.5, 0.4922], ["O", "2c", 0.5, 0, 0.2566], ["O", "2c", 0.5, 0, 0.7441]], "relaxed_in": "r²SCAN+U (U = 1.7 eV on Mn and 1.4 eV on Ti)", "starting_structure": "a calculated one from the Materials Project"}, "ground_state": {"method": "r²SCAN+U", "program": "dft", "energy_above_hull_meV_per_atom": 42}, "notes_on_the_results": {"notes": ["By their coarse meshes of k-points, the list's energies can be several meV off.", "Another structure of this formula, one from the Materials Project in space group P2_1, lies 31 meV per atom below the crystal.", "Spins are opposed in all of the Mn–Mn pairs at 3.83 Å and in none at 5.41 Å. The spins form alternating (111) layers, 2.6 Å apart. The pairs that O bridges at over 140° are Mn–O–Mn at 3.83 Å (176°), all opposed.", "This is the lowest state found from 14 collinear starts. The list's distances and energies, per Mn, are from rougher runs with fewer k-points, on the structure relaxed from parallel spins. With the two compared states relaxed and with the full k-points, this state lies 40 meV per Mn below parallel spins. The order that is lowest in the list ends 0.4 meV per Mn above this one. The list leaves out further states, from −25 up. In the list, the state at 0 is a metal."]}}